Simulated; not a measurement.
{"formula": "BaAu2GeTe2Se2", "space_group": "C2", "property": "band gap under pressure", "method": {"name": "r²SCAN+rVV10, from cells of slightly less and more volume with the shape and atoms relaxed, at 0 K", "program": "dft", "known_error": "In our tests of r²SCAN on nine mostly stiff crystals without moments, the gap's dE/d ln V was on average 1.0 eV from the measured one and its dE/dP 7 meV per GPa, though a soft crystal's error per GPa can be many times that."}, "notes": ["The slopes leave out spin–orbit coupling, which can change them.", "The remaining notes are on the crystal's structure and ground state.", "Without spin–orbit coupling, a narrow gap in r²SCAN+rVV10 of a compound of Sb, Te, Hg or Tl can be too wide as well as too narrow."], "caution": "Some of these results are doubtful; see the notes after them.", "structure": {"cell": {"a": 10.39, "b": 8.583, "c": 6.995, "beta": 129.26}, "sites": [["Ba", "2a", 0, 0, 0], ["Au", "2b", 0, 0.3352, 0.5], ["Au", "2b", 0, 0.6757, 0.5], ["Ge", "2a", 0, 0.4833, 0], ["Te", "4c", 0.193, 0.6616, 0.3841], ["Se", "4c", 0.1696, 0.3262, 0.9554]], "relaxed_in": "r²SCAN+rVV10", "starting_structure": "a calculated one from the Open Quantum Materials Database"}, "values": {"gap_slope_with_pressure_meV_per_GPa": -85.3, "gap_slope_with_log_volume_eV": 2.35, "least_direct_gap_slope_with_log_volume_eV": null, "hydrostatic_bulk_modulus_GPa": 27.5}, "ground_state": {"method": "r²SCAN+rVV10", "program": "dft", "energy_above_hull_meV_per_atom": 83, "band_gap_eV": 0.56, "band_gap_with_spin_orbit_eV": 0.49, "magnetic_order": "none"}, "notes_on_the_results": {"notes": ["With 2% less and more volume (steps of 0.02 in ln V), and the shape and atoms relaxed, the pressure changes by +0.58 and −0.52 GPa, which is a bulk modulus of 27.5 GPa. Each 1% of volume changes a by 0.47%, b by 0.32% and c by −0.02%, and the angles too.", "The r²SCAN+rVV10 gap changes by −45 meV when squeezed and by +49 meV when stretched, so dE/d ln V is 2.35 eV and dE/dP is −85.3 meV per GPa.", "The least direct gap changes by +2 meV when squeezed and by +16 meV when stretched. Those make no single slope. The squeezed side alone gives a dE/d ln V of −0.12 eV and the stretched side 0.82, and neither counts as a result.", "In this method a strain lowers the structure's energy, so it is mechanically unstable, and these results are for it with its symmetry kept."]}, "run_times": {"this_property": ["r²SCAN+rVV10 relaxation in a fixed cell, 9 runs (8 atoms, 180 k-points): from 19 s (3 steps) to 35 s (6 steps) on 16 vCPUs (AMD EPYC), summing to 3.8 min.", "r²SCAN+rVV10 single point with band energies, 3 runs (8 atoms, 100 k-points): from 11 s (bands at 61 k-points) to 15 s (bands at 70 k-points) on 16 vCPUs (AMD EPYC), summing to 40 s.", "Together these used 72 vCPU-minutes."]}}